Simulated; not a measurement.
{"property": "capture of carriers at a defect's level", "host": "crystalline InGaZnO₄, with Ga and Zn ordered in rows", "formula": "InGaZnO4", "space_group": "P2/m", "defect": "W on a site of In next to a vacancy of In", "symbol": "W_In–v_In", "level": "(0/-1)", "lies_on": "site 1 of In's 2 kinds (6 O at a mean 2.19 Å in the crystal) and site 2 of In's 2 kinds (6 O at a mean 2.19 Å in the crystal)", "series": ["Capture at the levels of W_In–v_In in crystalline InGaZnO₄, with Ga and Zn ordered in rows", "Capture at the (0/-1) level of W_In in crystalline InGaZnO₄, with Ga and Zn ordered in rows, alone and with a neighbouring defect", "Capture at the (0/-1) level of v_In in crystalline InGaZnO₄, with Ga and Zn ordered in rows, alone and with a neighbouring defect"], "method": "Every value is calculated by DFT, and not measured, in our plane-wave PAW DFT code. Each is under its method's name: the screened hybrid HSE06; DD-r²SCAN, which is r²SCAN with a share of 1/ε∞ = 0.247 of unscreened exact exchange; the middle-range hybrid HISS; or plain r²SCAN, whose gap is too narrow. The cell has 168 sites, on r²SCAN's lattice, with one mean-value k-point and smooth cutoffs centred on 510 eV (HSE06 and HISS) and 540 eV (DD-r²SCAN and r²SCAN). Each charge's start came from a search of many sites, shapes and spins in r²SCAN and HSE06, on an earlier build. HSE06 relaxed those starts. To find two states that a downhill path joins, one charge's structure is then given the other charge and relaxed. Each method relaxed both states at those spins, and followed each along the line through the minima, with closed shells kept unpolarised. Lower electronic states were searched for at both minima's structures, and not at the other points. The points take a looser SCF tolerance than the default, which moved a test's energy by under 0.2 meV. Where the carrier leaves its orbital on the defect, the difference of the two curves is extended as a straight line. Levels have Kumagai and Oba's correction (Phys. Rev. B 89, 195205), and count from that method's own band edges. The ions beyond the cell are added, as a second vibration that a point charge displaces, to the relaxation energies, Huang–Rhys factors, light, barriers and cross-sections. Cross-sections follow Alkauskas, Yan and Van de Walle (Phys. Rev. B 90, 075202), on each method's anharmonic curves. All take HSE06's electron–phonon coupling with the bands within 26 meV of the edge, uncorrected for the cell's charge, and a point charge's Sommerfeld factor at HSE06's harmonic mean mass. That analysis is by our own code. There is no spin–orbit coupling, dispersion term, vibrational entropy or narrowing of the gap by vibrations.", "lab_check": {"result": "This kind missed most of the marks that were set before it was compared with measurements. Only its levels passed. The figures are HSE06's, mostly for Si, Ge and GaN, and no gate oxide or silicon nitride was checked.", "levels": "Passed in HSE06 and DD-r²SCAN, and missed in the other two. 55 of 57 were found, and missed by 0.13 eV on average (10% of the gap), and by up to 0.67. DD-r²SCAN's missed by 0.13, HISS's by 0.18 and r²SCAN's by 0.28. Differences within a host missed by 0.14 eV, which is 90% of their mean size, though those over 0.2 eV had the right sign in 93% of pairs. The only three in oxides (Ga₂O₃ and ZnO) were all about 0.4 eV too shallow (34 to 71% of their depth). HSE06's gaps of GaN and AlN are 8% too narrow, and the other hybrids' 5 to 16% too wide. Oxides' gaps may be further off.", "relaxation_energies": "Missed. 20 were too large by 0.17 eV on average (53% of the measured mean), as an offset and not a factor, and the other hybrids' were larger still. In GaN about 0.07 eV of that comes from how the measured ones are defined. Changes within a host were good to 28%, and those over 0.1 eV had the right sign in 96% of pairs. Ten phonon energies were 37% too low, largely as they leave out the ions beyond the cell.", "light": "Missed. All 16 energies were too low, by 0.45 eV on average (17%; DD-r²SCAN's missed by 12% and HISS's by 11%) and by up to 1.3 in ZnO, though changes over 0.2 eV within a host all had the right sign. Ten widths in GaN were within 11% on average, but their order was unreliable.", "cross_sections": "Missed badly. 30 of 44 got a value. The 16 that release under three times their relaxation energy were off by a median factor of 10, and by up to 10⁵. The other 14 were off by a median factor of about 6,000, and by up to 10¹⁰ or more, nearly all too low, as were all 7 at attractive centres.", "barriers": "Missed. The cross-sections' own had a value for only 11, which missed by 0.02 eV on average, or as much as their size. Of the 16 classical barriers on the curves, 8 were under 0.1 eV, and the rest were 0.12 to 2.3 eV. So a high barrier or a small cross-section here doesn't show that the real capture is slow."}, "known_error": "A random sample, of 69 levels of 25 defects, was repeated in HSE06 in a cell about twice as large, at one k-point. In gaps over 2 eV the levels moved by 0.3% of the gap on average, the relaxation energies by 1.5% of their mean and the barriers by 5% of theirs. In narrower gaps those were 1.3%, 7% and 27%, the last mostly in a few cases. Cross-sections typically moved under twofold, but at worst by over 10⁵ (in Ge). By the later, fuller set of those repeats, about one in nine distances between the minima, and one in seven Huang–Rhys factors, moved by 10% or more. Searching 26 crossings in all coordinates changed their barriers by about 20% of their mean, and lowered 5 by over 0.1 eV. In a small cell, VASP's HSE06 repeated 172 sums of the two relaxation energies to 0.3% of their mean in the wider gaps, and to 0.5% in the narrower. In one more it ended in another electronic state, and was 55% higher. A barrier that rests on an extended curve is rough. Searching 61 defects again, with three times the random moves, found a lower state at 7 of their 183 stable charges (4%).", "definitions": "Q is the mass-weighted distance along the straight line from the higher charge's minimum (x = 0) to the lower's (x = 1). A charge's relaxation energy is its energy at the other's structure above its own minimum. Its phonon energy is from the cell's curvature along Q about that minimum, and its Huang–Rhys factor counts the phonons in its relaxation. A barrier on the curves is the least classical energy at which the two states meet, with the carrier at its band's edge. Tunnelling or a crossing off the line can make a real activation energy far lower, and a repulsive centre's field adds to it. Marcus's is (released − λ)²/4λ, for the mean relaxation energy λ, where the two are within twofold. A capture is inverted if it releases more than the final charge's relaxation energy. Light's energies are vertical ones, between the level and that band's edge. They're given where they lie in the gap and both charges keep the carrier on the defect, and don't show that it glows. A width is at half height, for a Gaussian. It takes one vibration along the line for all those in the cell, and so is narrower than they would give wherever soft and stiff ones both take part. A cross-section is for direct capture by many phonons alone, into one final structure, and is the coefficient over √(3kT/m), with the density-of-states mass. It leaves out capture through excited or hydrogen-like states, other vibrations, Auger capture and light, so a real one can be far larger. The carrier is taken to be in its band, though many oxides trap holes by themselves. A host's atom between the sites, with an empty site beside it, has sometimes just swung aside by about 1 Å, with its bonds whole. A small v is a vacancy.", "notes_with_values_in_HSE06_unless_they_name_another_method": ["Some of these results are doubtful; see the notes after them."], "band_gap_eV": {"HSE06": 3.02, "DD-r²SCAN": 4.08, "HISS": 4.04, "r²SCAN": 1.79}, "level_above_valence_band_eV": {"HSE06": 2.93, "DD-r²SCAN": 3.36, "HISS": 3.28, "r²SCAN": 2.13}, "distance_between_the_minima_u½Å": {"HSE06": 2.7, "DD-r²SCAN": 2.8, "HISS": 2.9, "r²SCAN": 2.44}, "longest_move_of_an_atom_Å": {"HSE06": 0.17, "DD-r²SCAN": 0.17, "HISS": 0.18, "r²SCAN": 0.15}, "part_of_each_relaxation_energy_from_ions_beyond_the_cell_eV": 0.26, "states": [{"charge": 0, "net_spin_μB": 0, "structure_in_HSE06": "One W lies on a 6-fold site of In, with 6 O at 1.80 to 2.18 Å. A 6-fold site of In is empty, 3.21 Å from the W.", "relaxation_energy_eV": {"HSE06": 1.09, "DD-r²SCAN": 1.16, "HISS": 1.21, "r²SCAN": 0.96}, "phonon_energy_meV": {"HSE06": 32, "DD-r²SCAN": 32, "HISS": 32, "r²SCAN": 32}, "Huang_Rhys_factor": {"HSE06": 30.0, "DD-r²SCAN": 32.0, "HISS": 33.0, "r²SCAN": 25.0}}, {"charge": -1, "net_spin_μB": 1, "structure_in_HSE06": "One W lies on a 6-fold site of In, with 6 O at 1.80 to 2.16 Å. A 6-fold site of In is empty, 3.25 Å from the W.", "relaxation_is_a_rough_one_from_an_extended_curve_in": "HSE06 and r²SCAN", "relaxation_energy_eV": {"HSE06": 1.14, "DD-r²SCAN": 1.22, "HISS": 1.29, "r²SCAN": 0.94}, "phonon_energy_meV": {"HSE06": 33, "DD-r²SCAN": 33, "HISS": 33, "r²SCAN": 33}, "Huang_Rhys_factor": {"HSE06": 31.0, "DD-r²SCAN": 33.0, "HISS": 35.0, "r²SCAN": 25.0}}], "electron_capture": {"reaction": "W_In–v_In(0) + e⁻ → W_In–v_In(-1)", "centre": "neutral", "energy_released_eV": {"HSE06": 0.09, "DD-r²SCAN": 0.72, "HISS": 0.77, "r²SCAN": -0.34}, "barrier_on_the_curves_eV": {"DD-r²SCAN": 0.05, "HISS": 0.05}, "Marcus's_barrier_eV": {"HSE06": 0.24, "DD-r²SCAN": 0.05, "HISS": 0.05, "r²SCAN": 0.44}, "absorbed_light_that_frees_the_carrier_eV": {"HSE06": 1.18, "DD-r²SCAN": 1.89, "HISS": 1.98, "r²SCAN": 0.62}, "direct_multiphonon_cross_section_at_300_K_cm²": {"HSE06": 7.8e-19, "DD-r²SCAN": 1.7e-15, "HISS": 1.8e-15, "r²SCAN": 9.5e-23}, "its_range_among_the_hybrids_in_decades": 3.4, "in_HSE06": {"coupling_eV_per_u½Å": 0.04, "coupling_taken_at": "W_In–v_In(-1)", "Sommerfeld_factor_at_300_K": 1.0, "coefficient_at_300_K_cm³_per_s": 1.8e-11, "cross_section_cm²": {"150 K": 3.4e-21, "450 K": 7.6e-18}, "its_activation_energy_near_300_K_eV": 0.17}}, "hole_capture": {"reaction": "W_In–v_In(-1) + h⁺ → W_In–v_In(0)", "centre": "attractive", "energy_released_eV": {"HSE06": 2.93, "DD-r²SCAN": 3.36, "HISS": 3.28, "r²SCAN": 2.13}, "Marcus's_barrier_eV": {"HSE06": 0.74, "DD-r²SCAN": 0.98, "HISS": 0.82, "r²SCAN": 0.36}, "emitted_light_eV": {"HSE06": 1.84, "DD-r²SCAN": 2.2, "HISS": 2.07, "r²SCAN": 1.17}, "its_width_at_0_K_eV": {"HSE06": 0.48, "DD-r²SCAN": 0.49, "HISS": 0.5, "r²SCAN": 0.46}, "doubts_on_the_cross_section": "An attractive centre often captures much faster through its hydrogen-like states.", "direct_multiphonon_cross_section_at_300_K_cm²": {"HSE06": 1e-24, "DD-r²SCAN": "under 1e-24", "HISS": "under 1e-24", "r²SCAN": 5.5e-20}, "in_HSE06": {"coupling_eV_per_u½Å": 0.0045, "coupling_taken_at": "W_In–v_In(-1)", "Sommerfeld_factor_at_300_K": 18.0, "coefficient_at_300_K_cm³_per_s": 8.2e-18, "cross_section_cm²": {"150 K": "under 1e-24", "450 K": 2.4e-23}}}, "agreement_between_methods": {"the_level_lies": {"in the gap's upper half": "HSE06, DD-r²SCAN and HISS", "outside the gap": "r²SCAN"}, "the_lower_barrier_on_the_curves_is": {"the electron's": "HSE06, DD-r²SCAN and HISS", "neither, within 0.05 eV or both too high": "r²SCAN"}, "the_electron's_capture_is": {"not inverted": "HSE06, DD-r²SCAN, HISS and r²SCAN"}, "the_hole's_capture_is": {"inverted": "HSE06, DD-r²SCAN, HISS and r²SCAN"}, "range_of_λ_among_the_hybrids_as_percent_of_its_mean": 12}, "atoms_in_HSE06": {"orbital_that_takes_the_carrier": "By Löwdin's projections at x = 0.5 and one k-point, which can make like atoms differ, it has 66% on W1 (mostly d), 6% on O1 (mostly p) and 5% on In1 (mostly s), and 1% on the half of the atoms that is furthest from the defect.", "bonds_and_near_distances_that_change_most_Å_from_0_to_-1": ["O1–In1 2.469 → 2.227", "O7–O1 3.506 → 3.644", "O3–In2 2.402 → 2.268", "O1–Ga1 2.087 → 1.955", "Ga1–O11 2.041 → 2.171", "O1–W1 1.797 → 1.927", "O3–W1 1.917 → 2.029", "O2–O1 2.790 → 2.877", "O2–O9 3.604 → 3.662"], "shortest_distances_between_a_vacancy's_neighbours_Å": ["O–O 2.79 → 2.88 (2.86 in the perfect crystal)", "O–O 3.12 → 3.13 (2.86 in the perfect crystal)", "O–O 3.15 → 3.16 (2.86 in the perfect crystal)", "O–O 3.21 → 3.23 (2.86 in the perfect crystal)", "O–O 3.24 → 3.25 (2.95 in the perfect crystal)", "O–O 3.39 → 3.34 (2.95 in the perfect crystal)"], "columns": "atom | place at x = 0, in Å from the defect's middle | move to x = 1, in Å | moments at x = 0 and 1, in μB | Bader charges likewise", "nearest_atoms": ["W1 | -1.60 0.00 0.02 | -0.04 -0.01 -0.04 | 0.00 0.78 | 3.21 2.87", "O1 | -0.47 0.80 1.16 | 0.02 0.17 -0.02 | 0.00 0.04 | -1.14 -1.25", "O2 | -0.46 -0.85 -1.09 | 0.00 -0.01 0.00 | 0.00 -0.02 | -1.14 -1.17", "O3 | -1.81 -1.64 0.99 | 0.03 -0.12 0.00 | 0.00 0.04 | -1.27 -1.31", "O4 | -1.70 1.64 -1.02 | 0.04 0.13 0.01 | 0.00 0.03 | -1.28 -1.30", "O5 | -3.25 0.81 0.91 | -0.01 -0.01 0.00 | 0.00 0.00 | -1.30 -1.32", "O6 | -3.25 -0.87 -1.11 | -0.03 -0.03 0.00 | 0.00 0.02 | -1.34 -1.33", "O7 | 1.52 -2.09 1.11 | 0.01 -0.01 0.03 | 0.00 0.00 | -1.30 -1.30", "O8 | 3.46 1.07 1.08 | 0.01 0.01 0.00 | 0.00 0.00 | -1.29 -1.29", "O9 | 1.59 2.11 -1.20 | 0.03 0.03 -0.01 | 0.00 0.01 | -1.29 -1.31", "O10 | 3.48 -1.05 -1.26 | 0.00 0.00 0.01 | 0.00 0.00 | -1.32 -1.32", "In1 | 0.02 2.87 -0.10 | 0.00 -0.07 0.07 | 0.00 0.03 | 1.98 1.98", "In2 | -0.01 -2.87 -0.03 | -0.03 0.02 0.04 | 0.00 0.00 | 1.98 1.99", "Ga1 | -0.07 0.92 3.21 | -0.02 0.01 -0.15 | 0.00 0.01 | 2.00 1.99", "O11 | -0.08 0.95 5.25 | -0.01 0.00 -0.02 | 0.00 0.00 | -1.34 -1.34"]}, "curves_in_HSE06": {"columns": "x | Q in u½Å | the cell's energy in eV above its own minimum, of W_In–v_In(0) | of W_In–v_In(-1). Brackets mark a point that the curve leaves out, as one charge's electrons are changing their state there or before it, and a dash one that wasn't obtained.", "points": ["-1.60 | -4.34 | 2.617 | –", "-1.20 | -3.25 | 1.416 | –", "-0.81 | -2.18 | 0.614 | –", "-0.40 | -1.09 | 0.149 | (1.061)", "0.00 | 0.00 | 0.000 | (0.821)", "0.25 | 0.68 | 0.054 | 0.501", "0.50 | 1.35 | 0.212 | 0.226", "0.75 | 2.03 | 0.471 | 0.057", "1.00 | 2.70 | 0.827 | 0.000", "1.39 | 3.76 | 1.587 | 0.146", "1.79 | 4.84 | 2.623 | 0.613", "2.18 | 5.89 | 3.923 | 1.421", "2.56 | 6.93 | 5.546 | 2.632"]}, "host_crystal": {"primitive_cell_Å": ["6.6346 0.0248 0.0275", "-1.6479 2.8543 0.0000", "1.6985 0.9806 8.6074"], "supercell_matrix": [[-2, -3, 1], [0, 3, -1], [-1, -3, -1]], "nearest_image_Å": 13.2, "means_over_directions_in_r²SCAN": {"optical_permittivity": 4.05, "static_permittivity": 11.9, "mean_longitudinal_optical_phonon_meV": 70}, "masses_of_one_band_and_valley_in_HSE06": {"electron": {"density_of_states": 0.25, "harmonic_mean": 0.25}, "hole": {"density_of_states": 2.1, "harmonic_mean": 1.7}}}, "notes_on_the_results": {"notes_with_values_in_HSE06_unless_they_name_another_method": ["In r²SCAN the level lies outside the gap, so one of the two charges would give up its carrier to a band."]}, "run_times": ["HSE06 relaxation and search for lower electronic states in our DFT code, 3 runs (167 atoms): 26 to 56 s each on one H100.", "HSE06 in our DFT code: both charges' relaxations, the points of both curves, and the searches for lower electronic states (167 atoms): 248 s on one H100.", "HSE06 relaxation of the perfect supercell, and band edges in the primitive cell, in our DFT code (168 atoms): 20 s on one H200.", "HSE06 electron–phonon couplings with the band edges in our DFT code (167 atoms): 163 s on one H100.", "DD-r²SCAN in our DFT code: both charges' relaxations, the points of both curves, and the searches for lower electronic states (167 atoms): 311 s on one H100.", "DD-r²SCAN relaxation of the perfect supercell, and band edges in the primitive cell, in our DFT code (168 atoms): 27 s on one H200.", "HISS in our DFT code: both charges' relaxations, the points of both curves, and the searches for lower electronic states (167 atoms): 392 s on one H100.", "HISS relaxation of the perfect supercell, and band edges in the primitive cell, in our DFT code (168 atoms): 41 s on one H200.", "r²SCAN in our DFT code: both charges' relaxations, the points of both curves, and the searches for lower electronic states (167 atoms): 1,159 s on 32 vCPUs (AMD EPYC 9755).", "r²SCAN relaxation of the perfect supercell, and band edges in the primitive cell, in our DFT code (168 atoms): 18 s on 32 vCPUs (AMD EPYC)."]}